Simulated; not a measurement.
{"formula": "Cu2ZnGeS4", "space_group": "I-42m", "property": "point defect", "of": {"defect": "Sb on Ge's site"}, "method": {"name": "r²SCAN supercell at one k-point, searched from several starting structures in PBEsol, corrected for its size, and set against HSE06's band edges", "program": "VASP 6.6.1, with our DFT code for the band edges and the permittivity, and pydefect 0.10.1 for the correction", "known_error": "Twenty donors' levels were 0.15 eV from measured ones on average, but the seven deeper than 0.1 eV were 0.4 off and the worst 1.4; formation energies were 0.5 eV off for Schottky and Frenkel pairs, nearly all in halides, and a like calculation of neutral oxygen vacancies was 0.8 eV off."}, "notes": ["Charges from +1 to −1 were calculated, in a supercell of 48 atoms whose images lie 9.9 Å apart. There, at one mean-value k-point, away from Γ, VASP relaxed eight defect structures with PBEsol, and then, with r²SCAN, the best at each charge that the defect held. A relaxation stops, often at its first step in the second functional, once it is predicted to gain under 4 meV more in the first or 8 meV in the second, and that gain is counted. One that runs out of steps may have up to 50 meV left. The size correction (after Kumagai and Oba) uses a static permittivity of 10.0 to 10.7 by axis.", "Only the nearest neighbours are listed, so longer bonds may be left out.", "The remaining notes are on the crystal's structure and ground state.", "r²SCAN puts Cu's and Ag's filled d levels too high, so such a compound's gap is typically 0.6 to 1.1 eV too narrow, and can close."], "caution": "Some of these results are doubtful; see the notes after them.", "values": {"host_band_gap_eV": 1.64, "stable_charges": [1, 0, -1], "transition_levels": [{"charges": "+1/0", "above_valence_band_eV": 0.74, "below_conduction_band_eV": 0.9}, {"charges": "0/-1", "above_valence_band_eV": 1.28, "below_conduction_band_eV": 0.36}], "formation_energy_with_fermi_level_at_valence_band_top_eV": {"+1": 0.75, "0": 1.5, "-1": 2.78}, "formation_energy_with_fermi_level_in_mid_gap_eV": 1.5, "growth_for_these_energies": {"favours_the_defect": "most", "chemical_potentials_from_elements_at_0_K_eV": {"Sb": 0.0, "Ge": -0.11}, "in_equilibrium_with": ["elemental Sb", "solid GeS₂ from the Materials Project", "solid ZnS from the Materials Project", "solid Cu₅Ge₂S₇ (structure by analogy)"]}, "unpaired_electrons": {"+1": 0, "0": 1, "-1": 0}, "capture_of_a_carrier": {"charge_before": 1, "captures": "electron", "zero_phonon_line_eV": 0.9, "relaxation_energy_eV": 0.31, "mean_phonon_energy_meV": 39, "huang_rhys_factor": 7.8, "classical_barrier_to_nonradiative_capture_eV": 0.28, "emission_peak_if_radiative_eV": 0.59, "emission_width_at_300_K_eV": 0.32}}, "structure": {"cell": {"a": 5.28, "c": 10.626}, "sites": [["Cu", "4d", 0, 0.5, 0.25], ["Zn", "2a", 0, 0, 0], ["Ge", "2b", 0, 0, 0.5], ["S", "8i", 0.2422, 0.2422, 0.373]], "relaxed_in": "r²SCAN", "starting_structure": "a calculated one from the Materials Project"}, "ground_state": {"method": "r²SCAN", "program": "our DFT code", "energy_above_hull_meV_per_atom": 0, "magnetic_order": "none"}, "notes_on_the_results": {"notes": ["Aligned by the mean electrostatic potential, HSE06's valence-band top lies 0.67 eV below r²SCAN's, and its conduction-band bottom 0.16 eV above r²SCAN's, whose gap is 0.80 eV with the supercell's settings. Unless it is said below, a deep level stays put while those edges move, so its depth changes by that edge's shift.", "At a charge of +1, it has 4 S at 2.42 Å, where Ge had 4 S at 2.26 Å. At a charge of 0, with one unpaired electron and 72% of the atoms' spin on four S and one Sb, it has 4 S at 2.53 Å, where Ge had 4 S at 2.26 Å. At a charge of −1, it has 4 S at 2.58 to 2.61 Å, where Ge had 4 S at 2.26 Å.", "At a charge of +1 the defect can capture an electron from the conduction-band bottom, which frees 0.90 eV. The atoms then move, by 1.6 amu^½ Å in mass-weighted distance, and give 0.31 eV to phonons, so the emission peaks at 0.59 eV. Of that relaxation, 0.06 eV is the correction for the cell's size, mostly for the ions' polarisation beyond it. The motion and its forces are only those within the cell. By the forces that set off that motion, the phonons' mean energy is 39 meV, and so the Huang–Rhys factor is 7.8. That makes the band 0.26 eV wide at half its height in the cold, and 0.32 eV at 300 K. The two states' parabolas cross 0.28 eV up, which is the classical barrier to capture without light. Any error in HSE06's gap passes into these energies. Stiff modes rule the phonons' mean energy, so the Huang–Rhys factor is a lower bound. In our tests in GaN, this method's emission peaks were 0.15 to 0.9 eV too low.", "Another form of this crystal is 5 meV per atom lower, so this one may be unstable to a distortion that this supercell can't hold."]}, "run_times": {"this_property": ["Our DFT code, r²SCAN single point (8 atoms, 75 k-points): 4 s on 4 vCPUs (AMD EPYC).", "Our DFT code, HSE06 single point with band energies (8 atoms, 5×5×5 k-mesh, bands at 1 k-point): 28 s on 16 vCPUs (AMD EPYC).", "Our DFT code, r²SCAN single point with band energies (8 atoms, 147 k-points, bands at 4 k-points): 6 s on 4 vCPUs (AMD EPYC).", "Our DFT code, r²SCAN DFPT Γ-point phonons, permittivity and Born charges with their ground state (8 atoms, 245 k-points, 2,400-point non-uniform k-mesh for the field's response in a reduced basis): 9.8 min on 16 vCPUs (AMD EPYC).", "pydefect, finite-size charge corrections, 8 runs: 2 to 3 s each on 4 vCPUs (AMD EPYC), summing to 19 s.", "Its runs, timed or not, include those on the perfect crystal, and any on an element, but not those behind its hull of competing phases."]}}